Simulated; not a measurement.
{"series": "Core levels after adsorption of compounds of Mo on amorphous HfO₂ with 6.7 F per nm²", "what_changes": "the ligands", "about": "These values are gathered from the members' own records, and the series may have further members that aren't given here. A pair of members is compared in the methods that have both. The methods disagree on it if two put it in opposite orders, each by more than any stated margin, and it's otherwise too close to tell if one is within that margin. Signs are counted likewise. A percentage is null where the mean size is within the margin. Agreement between methods doesn't show that they're right.", "quantities": [{"quantity": "O 1s binding energy from the clean face's vacuum level, in eV", "methods_and_checks": ["Plane-wave PAW DFT in VASP 6.6.1, as the difference of total energies with and without a core hole, corrected on a surface for the hole's periodic images. Each functional takes the same structure, which r²SCAN+rVV10 in our DFT code relaxed, mostly from a learned potential's proposal. Each element's binding energies are tied to one measured line, so the functionals' agreement on their size shows little, and it's their changes between members that test them. The runs have a frozen core, and on our test molecules r²SCAN's 2p shifts of Al, Si, P and S were on average 6 to 7% larger than all-electron PySCF's, by up to 0.6 eV, and some metals' were off by as large a share or more. A small shift whose initial- and final-state parts nearly cancel can be off by a larger one. A member with unlike atoms of an element gives the sort that its note names. Unless the quantity names an element, that atom can be of another element from one member to the next, as the one that binds comes first. Outside metals each face has its own zero, its vacuum level, so a change of binding energy between faces includes that of their potentials, and spectra wouldn't show it as it stands. Members can differ in their site and coverage, and their own records have the known errors."], "members": [{"member": "MoO2Cl2", "note": "1s of O in MoO2Cl2, bonded to Mo, and to Hf of the surface; its own record has a doubt; its sort is unchecked against measurements. Its energy was slow to settle, probably as electrons drifted into a level that the hole pulls down, so every functional's value may include some or all of that transfer. Its values, but for PBEsol's, are from a second start, which stops sooner, with less transfer of electrons, and where a transfer is real the first may be the better.", "HSE06": 538.29, "PBEsol": 538.12}, {"member": "Mo(CO)6", "note": "", "r²SCAN": 539.78, "HSE06": 539.76, "PBEsol": 539.74}]}, {"quantity": "shift from the substrate's own line, of a surface atom that the species has changed, in eV", "methods_and_checks": ["Plane-wave PAW DFT in VASP 6.6.1, as the difference of total energies with and without a core hole, corrected on a surface for the hole's periodic images. Each functional takes the same structure, which r²SCAN+rVV10 in our DFT code relaxed, mostly from a learned potential's proposal. Each element's binding energies are tied to one measured line, so the functionals' agreement on their size shows little, and it's their changes between members that test them. The runs have a frozen core, and on our test molecules r²SCAN's 2p shifts of Al, Si, P and S were on average 6 to 7% larger than all-electron PySCF's, by up to 0.6 eV, and some metals' were off by as large a share or more. A small shift whose initial- and final-state parts nearly cancel can be off by a larger one. A member with unlike atoms of an element gives the sort that its note names. Unless the quantity names an element, that atom can be of another element from one member to the next, as the one that binds comes first. Outside metals each face has its own zero, its vacuum level, so a change of binding energy between faces includes that of their potentials, and spectra wouldn't show it as it stands. Members can differ in their site and coverage, and their own records have the known errors."], "members": [{"member": "MoO2Cl2", "note": "4f7/2 of surface Hf bonded to 3 O and 3 F, and to O of the species; its sort is unchecked against measurements", "r²SCAN": 0.72, "HSE06": 0.76, "PBEsol": 0.66}, {"member": "MoF6", "note": "1s of surface O bonded to Hf, and to Mo of the species; its own record has a doubt; its sort is unchecked against measurements. Its energy was slow to settle, probably as electrons drifted into a level that the hole pulls down, so every functional's value may include some or all of that transfer. Its values, but for PBEsol's, are from a second start, which stops sooner, with less transfer of electrons, and where a transfer is real the first may be the better.", "HSE06": 1.52, "PBEsol": 1.26}, {"member": "Mo(CO)6", "note": "4f7/2 of surface Hf bonded to 3 O and 3 F, and to O of the species; its sort is unchecked against measurements", "r²SCAN": 0.81, "HSE06": 0.86, "PBEsol": 0.76}]}, {"quantity": "Mo 3d5/2 binding energy from the clean face's vacuum level, in eV", "methods_and_checks": ["Plane-wave PAW DFT in VASP 6.6.1, as the difference of total energies with and without a core hole, corrected on a surface for the hole's periodic images. Each functional takes the same structure, which r²SCAN+rVV10 in our DFT code relaxed, mostly from a learned potential's proposal. Each element's binding energies are tied to one measured line, so the functionals' agreement on their size shows little, and it's their changes between members that test them. The runs have a frozen core, and on our test molecules r²SCAN's 2p shifts of Al, Si, P and S were on average 6 to 7% larger than all-electron PySCF's, by up to 0.6 eV, and some metals' were off by as large a share or more. A small shift whose initial- and final-state parts nearly cancel can be off by a larger one. A member with unlike atoms of an element gives the sort that its note names. Unless the quantity names an element, that atom can be of another element from one member to the next, as the one that binds comes first. Outside metals each face has its own zero, its vacuum level, so a change of binding energy between faces includes that of their potentials, and spectra wouldn't show it as it stands. Members can differ in their site and coverage, and their own records have the known errors."], "members": [{"member": "MoF6", "note": "3d5/2 of Mo in MoF6, bonded to 6 F, and to O of the surface; its own record has a doubt; its sort is unchecked against measurements. Its energy was slow to settle, probably as electrons drifted into a level that the hole pulls down, so every functional's value may include some or all of that transfer. Its values, but for PBEsol's, are from a second start, which stops sooner, with less transfer of electrons, and where a transfer is real the first may be the better.", "HSE06": 241.25, "PBEsol": 239.54}, {"member": "Mo(CO)6", "note": "", "r²SCAN": 234.8, "HSE06": 234.82, "PBEsol": 234.69}]}, {"quantity": "shift of the named atom's line from the free molecule's, in eV", "methods_and_checks": ["Plane-wave PAW DFT in VASP 6.6.1, as the difference of total energies with and without a core hole, corrected on a surface for the hole's periodic images. Each functional takes the same structure, which r²SCAN+rVV10 in our DFT code relaxed, mostly from a learned potential's proposal. Each element's binding energies are tied to one measured line, so the functionals' agreement on their size shows little, and it's their changes between members that test them. The runs have a frozen core, and on our test molecules r²SCAN's 2p shifts of Al, Si, P and S were on average 6 to 7% larger than all-electron PySCF's, by up to 0.6 eV, and some metals' were off by as large a share or more. A small shift whose initial- and final-state parts nearly cancel can be off by a larger one. A member with unlike atoms of an element gives the sort that its note names. Unless the quantity names an element, that atom can be of another element from one member to the next, as the one that binds comes first. Outside metals each face has its own zero, its vacuum level, so a change of binding energy between faces includes that of their potentials, and spectra wouldn't show it as it stands. Members can differ in their site and coverage, and their own records have the known errors."], "members": [{"member": "MoF6", "note": "3d5/2 of Mo in MoF6, bonded to 6 F, and to O of the surface; counted from free MoF6's Mo bonded to 6 F; its own record has a doubt; its sort is unchecked against measurements. Its energy was slow to settle, probably as electrons drifted into a level that the hole pulls down, so every functional's value may include some or all of that transfer. Its values, but for PBEsol's, are from a second start, which stops sooner, with less transfer of electrons, and where a transfer is real the first may be the better.", "HSE06": -3.57, "PBEsol": -3.37}, {"member": "Mo(CO)6", "note": "", "r²SCAN": -0.05, "HSE06": -0.02, "PBEsol": -0.11}]}]}